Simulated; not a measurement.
{"formula": "YCuOSe", "space_group": "P4/nmm", "property": "point defect", "of": {"defect": "F on Se's site"}, "method": {"name": "HSE06 supercell at one k-point, with the atoms held where r²SCAN left them after a search in PBEsol, and corrected for its size", "program": "VASP 6.6.1, with our DFT code for the band gap and the permittivities, and pydefect 0.10.1 for the correction"}, "notes": ["Charges from +1 to −1 were calculated, in a supercell of 64 atoms whose images lie 11.0 Å apart. There, at one mean-value k-point, away from Γ, VASP relaxed eleven defect structures with PBEsol, and then, with r²SCAN, the best at each charge that the defect held. A relaxation stops, often at its first step in the second functional, once it is predicted to gain under 4 meV more in the first or 8 meV in the second, and that gain is counted. One that runs out of steps may have up to 50 meV left. The size correction (after Kumagai and Oba) uses a static permittivity of 14 to 21 by axis.", "Only the nearest neighbours are listed, so longer bonds may be left out.", "The remaining notes are on the crystal's structure and ground state.", "r²SCAN puts Cu's and Ag's filled d levels too high, so such a compound's gap is typically 0.6 to 1.1 eV too narrow, and can close."], "caution": "Some of these results are doubtful; see the notes after them.", "values": {"host_band_gap_eV": 2.43, "stable_charges": [1, -1], "transition_levels": [{"charges": "+1/-1", "above_valence_band_eV": 1.17, "below_conduction_band_eV": 1.26}]}, "structure": {"origin_choice": 2, "cell": {"a": 3.872, "c": 8.737}, "sites": [["Y", "2c", 0.25, 0.25, 0.3723], ["Cu", "2a", 0.75, 0.25, 0], ["O", "2b", 0.75, 0.25, 0.5], ["Se", "2c", 0.25, 0.25, 0.8185]], "relaxed_in": "r²SCAN", "starting_structure": "a calculated one from the Materials Cloud three-dimensional crystals database, as copied in the data set Massive Atomic Diversity"}, "ground_state": {"method": "r²SCAN", "program": "our DFT code", "energy_above_hull_meV_per_atom": 13, "magnetic_order": "none"}, "notes_on_the_results": {"notes": ["VASP then ran HSE06 on three of the defect's structures and on the perfect cell, with the atoms held. Those are the states that were stable in r²SCAN or might become so, and the hybrid hasn't tested any other charge. The valence-band top is the perfect cell's highest level, moved by r²SCAN's step from its k-point to the true top, and the gap of 2.4 eV is HSE06's by our DFT code.", "As the Fermi level rises through the gap, the defect's charge goes from +1 to −1. (+1/−1) lies 1.17 eV above the valence-band top and 1.26 eV below the conduction-band bottom. It takes more than one electron at once (negative U), and there the charge 0 lies 0.10 eV higher.", "Counting from the valence-band top, the study from r²SCAN's energies, in the same gap, has (+1/−1) at 1.09 eV.", "At a charge of +1, it has 2 Y at 2.38 Å and 1 O at 2.63 Å, where Se had 4 Cu at 2.50 Å and 4 Y at 3.20 Å (of which 2 Y are now 3.59 Å away and 4 Cu are now 2.95 to 4.03 Å away), and lies 1.0 Å off the site. At a charge of −1, it has 2 Y at 2.29 Å, 1 Cu at 2.43 Å and 1 O at 2.54 Å, where Se had 4 Cu at 2.50 Å and 4 Y at 3.20 Å (of which 2 Y are now 3.72 Å away and 3 Cu are now 3.21 to 3.30 Å away), and lies 1.2 Å off the site, and one Cu atom has moved 1.1 Å off its site.", "HSE06 often makes so wide a gap too narrow, by a few tenths of an eV or, in the widest, by over 2 eV, so levels may lie further from one edge or both than is given, and one just inside the true gap may be missed."], "on_the_method": {"known_error": "Twenty donors' levels were 0.13 eV from measured ones on average, but the eight deeper than 0.1 eV were 0.3 off and the worst 1.2."}}, "run_times": {"this_property": ["Our DFT code, r²SCAN single point (8 atoms, 72 k-points): 7 s on 4 vCPUs (AMD EPYC).", "Our DFT code, HSE06 single point with band energies (8 atoms, 72 k-points, bands at 1 k-point): 24 s on 16 vCPUs (AMD EPYC).", "Our DFT code, r²SCAN single point with band energies (8 atoms, 128 k-points, bands at 4 k-points): 8 s on 4 vCPUs (AMD EPYC).", "Our DFT code, r²SCAN DFPT Γ-point phonons, permittivity and Born charges with their ground state (8 atoms, 100 k-points, further k-points of its own for the field's response): 24 s on 16 vCPUs (AMD EPYC).", "pydefect, finite-size charge corrections, 12 runs: 2 to 3 s each on 4 vCPUs (AMD EPYC), summing to 27 s.", "Its runs, timed or not, include those on the perfect crystal, and the semilocal search for the defect's structures."]}}